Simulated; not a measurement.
{"formula": "BaNiF4", "space_group": "Cmc2_1", "property": "magnetic ordering temperature, exchange couplings and magnons", "method": {"name": "r²SCAN+U (U = 2.4 eV on Ni) fit to collinear orders' energies, with a classical Monte Carlo", "program": "The DFT code and UppASD 6.0.2", "known_error": "On oxides and fluorides with a U it was mostly too low, and came within a quarter of the measured ordering temperature for 7 of 9 in our first test but only 1 of 11 in a second, where it gave 0.1 to 2 times the measured one, and it was far too high for a ferromagnetic iodide."}, "notes": ["The couplings are from the energies of collinear orders, with the relaxed crystal held. 16 runs were made, in cells of up to 24 atoms. The k-meshes have 24 to 48 points.", "The Curie–Weiss temperature is much rougher than an ordering temperature, and can have the wrong sign where couplings compete.", "A coupling's neighbours are the number of such pairs that an atom of its first site has, on average.", "With the same couplings, quantum spins S would have mean-field and Curie–Weiss temperatures (S + 1)/S times as large as these classical ones.", "With a U the couplings and magnons may still be too strong. Classical spins order too low, which can hide that in the temperature.", "The remaining notes are on the crystal's structure and ground state.", "In our tests on five chlorides and bromides, the gap in r²SCAN with a U was up to 1.5 eV too narrow. We have tested no fluoride, whose gap may be several eV too narrow.", "r²SCAN+U can choose the wrong magnetic order, or give one to a crystal that really has none."], "caution": "Some of these results are doubtful; see the notes after them.", "structure": {"cell": {"a": 4.171, "b": 14.468, "c": 5.801}, "sites": [["Ba", "4a", 0, 0.1453, 0], ["Ni", "4a", 0, 0.4117, 0.0376], ["F", "4a", 0, 0.0802, 0.542], ["F", "4a", 0, 0.3014, 0.2374], ["F", "4a", 0, 0.3317, 0.7665], ["F", "4a", 0, 0.4739, 0.3517]], "relaxed_in": "r²SCAN+U (U = 2.4 eV on Ni)", "starting_structure": "a measured one from the Crystallography Open Database"}, "values": {"neel_temperature_K": 45, "mean_field_temperature_K": 113, "curie_weiss_temperature_K": -117, "model_keeps_the_order": true, "magnon_bandwidth_meV": 29, "fastest_magnon_speed_km_per_s": 15, "mean_spins_with_what_they_induce_μB": {"Ni": 2.0}, "chief_couplings": [{"pair": "Ni–Ni", "distance_Å": 3.87, "neighbours": 2, "spins": "opposed", "J_meV": -5.3}, {"pair": "Ni–Ni", "distance_Å": 4.17, "neighbours": 2, "spins": "opposed", "J_meV": -9.5}, {"pair": "Ni–Ni", "distance_Å": 5.69, "neighbours": 4, "spins": "parallel", "J_meV": -0.1}, {"pair": "Ni–Ni", "distance_Å": 5.8, "neighbours": 2, "spins": "parallel", "J_meV": -0.05}, {"pair": "Ni–Ni", "distance_Å": 5.89, "neighbours": 4, "spins": "half opposed", "J_meV": 0.0}]}, "measured": ["The measured magnetic order is antiferromagnetic, with neighbouring moments antiparallel within puckered sheets, at 4.2 K, by neutron diffraction, on a powder (Cox et al., Journal of Applied Physics, 1970).", "A real order can be non-collinear, or repeat over a longer distance than any of the few arrangements that are calculated.", "Measured: Néel temperature 70 K.", "Measured: Néel temperature 70 K (BaMnF4 type, antiferromagnetic order below this temperature, magnetic susceptibility)."], "ground_state": {"method": "r²SCAN+U", "program": "dft", "energy_above_hull_meV_per_atom": 2, "magnetic_order": "antiferromagnetic"}, "notes_on_the_results": {"notes": ["They are fitted to E = −Σ J e·e over pairs of unit vectors, so a positive J favours parallel spins. There are 7 couplings, out to 7.5 Å, which take in those of longer bonds. Of the couplings, 2 are too small to tell from none, and taken as none. The fit misses the energies by 0.00 meV per spin, where those energies span 30 meV per spin.", "All of one atom's couplings add up to: Ni +29.2 meV. In such a sum each counts as positive where it favours this order. In the model, parallel spins lie 30 meV per spin above this order, with the structure held.", "In the model this order is stable against every small turn, so no spiral, canting or other order lies lower.", "Its layers or chains are hardly coupled, or their couplings cancel, and a lone layer or chain of such spins never quite orders. So the Monte Carlo's figure is only an estimate: the temperature at which the order spreads across the finite sample that was simulated, or across one of its layers. Whether and where the real crystal orders would depend on its anisotropy and on quantum fluctuations, which are left out.", "The magnons are from linear spin-wave theory without anisotropy. The long waves' speed in the slowest direction couldn't be settled."]}, "run_times": {"this_property": ["r²SCAN+U single point, 14 runs (spin-polarised): from 19 s (12 atoms, 48 k-points) to 67 s (24 atoms, 24 k-points) on 4 vCPUs (AMD EPYC), summing to 8.7 min.", "r²SCAN+U single point, 2 runs (24 atoms, 24 k-points, spin-polarised): 24 to 42 s each on 16 vCPUs.", "UppASD, classical Heisenberg Monte Carlo temperature scan with the model's ground state and spin waves (4 spins and 28 couplings per cell, supercells of some thousands of spins): 59 s on 16 vCPUs (AMD EPYC).", "Together these used 68 vCPU-minutes."]}}